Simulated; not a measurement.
{"formula": "WFe5Al2", "space_group": "I4/mmm", "property": "relaxed structure and formation energy", "method": {"name": "r²SCAN", "program": "dft", "known_error": "On magnetic metals in our tests, it missed measured formation enthalpies by 0.08 eV per atom and volumes by 2% on average. Its competing phases and elements may have used any of our builds. Put on one zero, their energies agreed within 0.13 meV per atom in nine of ten, but about one magnetic run in fifty ended in another state."}, "notes": ["A learned potential took the relaxation's first steps, and DFT finished it. No distortion of lower symmetry was looked for, except any that an order of spins or orbitals brings, so the crystal may be unstable against one.", "The values with spin–orbit coupling rest on a further run, with no atom moved and the spins started along c. All the others leave it out.", "The hull is built from a list of measured and predicted phases of these elements, in the same method. Most of those were relaxed by a learned potential and then loosely by DFT, which in a few left the potential's cell as it was.", "In our tests the cohesive energies of 22 transition metals missed by 0.4 eV per atom on average, and a compound carries its elements' errors in proportion.", "The states at the Fermi level are averaged over about 0.1 eV.", "A label such as Fe1 counts that element's sites, in the structure's order.", "The formation energy is relative to bcc W, ferromagnetic bcc Fe and fcc Al.", "Our list of phases has no other structure of this formula, so none was compared.", "r²SCAN puts the magnetic metals Cr, Fe and Co too low in energy beside many of their compounds, so one that has been made can seem unstable, most of all where that element is among its competing phases. In our tests, the formation energies of CoSb, Co₂P, Zr₂Co, HfCo₂, FeGe, FeSi and Cr₃Si lay about 0.1 to 0.2 eV per atom above measured ones, but those of Pt's alloys with Cr or Fe (CrPt₃, FePt, FePt₃ and Fe₃Pt) lay about as far below.", "r²SCAN can give a metal moments that are too large, or that the real one lacks, and can choose the wrong order."], "caution": "Some of these results are doubtful; see the notes after them.", "values": {"formation_energy_eV_per_atom": -0.031, "energy_above_hull_meV_per_atom": 148, "cohesive_energy_eV_per_atom": 4.84, "band_gap_eV": 0.0, "states_at_fermi_level_per_eV_per_atom": 0.64, "unenhanced_sommerfeld_coefficient_mJ_per_K2_per_mol_of_atoms": 1.5, "density_g_per_cm3": 8.48, "volume_Å3_per_atom": 12.65, "magnetic_order": "antiferromagnetic", "kind_of_order_is_decided_in_this_method": false, "net_moment_μB_per_formula_unit": 0.0, "formation_energy_with_spin_orbit_eV_per_atom": -0.027, "band_gap_with_spin_orbit_eV": 0.0, "states_at_fermi_level_with_spin_orbit_per_eV_per_atom": 0.65, "dimensions_of_bonding": 3, "is_polar": false, "nearest_neighbours_Å": {"Fe–Al": 2.54, "Fe–Fe": 2.54, "W–Fe": 2.54}, "neighbours": {"W": "12 Fe (8 at 2.54 and 4 at 2.97 Å) and 2 Al at 2.87 Å", "Fe1": "8 Fe at 2.54 Å, 2 Al at 2.85 Å and 4 W at 2.97 Å", "Fe2": "2 W at 2.54 Å, 8 Fe at 2.54 to 2.97 Å and 4 Al (2 at 2.54 and 2 at 2.56 Å)", "Al": "9 Fe (4 at 2.54, 4 at 2.56 and 1 at 2.85 Å), 1 W at 2.87 Å and 4 Al at 2.97 Å"}, "lowest_mixture_of_other_formulas": [{"formula": "Fe3Al", "space_group": "R-3m", "share_of_atoms": 0.5, "formation_energy_eV_per_atom": -0.188, "structure_is_from": "our own calculations"}, {"formula": "Fe2Al", "space_group": "P-3m1", "share_of_atoms": 0.375, "formation_energy_eV_per_atom": -0.227, "structure_is_from": "Alexandria"}, {"formula": "W", "share_of_atoms": 0.125}], "energy_above_that_mixture_meV_per_atom": 148}, "structure": {"cell": {"a": 4.206, "c": 11.44}, "sites": [["W", "2a", 0, 0, 0], ["Fe", "2b", 0, 0, 0.5], ["Fe", "8g", 0, 0.5, 0.1238], ["Al", "4e", 0, 0, 0.2513]], "relaxed_in": "r²SCAN", "before_relaxation": {"source": "a calculated one from the Alexandria database", "space_group": "I4/mmm", "cell": {"a": 4.082, "c": 11.54}, "sites": [["W", "2a", 0, 0, 0], ["Fe", "2b", 0, 0, 0.5], ["Fe", "8g", 0, 0.5, 0.1241], ["Al", "4e", 0, 0, 0.2523]]}}, "notes_on_the_results": {"notes": ["The magnetic order is undecided, since the lowest states are too close to rank with confidence.", "In its magnetic order, a distortion strains the crystal by up to 0.9% and shifts atoms by up to 0.03 Å, which is averaged out in the structure that is given."]}, "run_times": {"relaxation_and_ground_state": ["The learned potential PET-OMat, first guess at the structure, which DFT may not use (8 atoms): 8 s on 4 vCPUs (AMD EPYC).", "r²SCAN single point, 20 runs: from 9 s (8 atoms, 512 k-points, light settings) to 42 s (16 atoms, 256 k-points, spin-polarised, light settings) on 4 vCPUs (AMD EPYC), summing to 7.3 min.", "r²SCAN single point, 9 runs (16 atoms, spin-polarised): from 11 s (256 k-points, light settings) to 36 s (432 k-points) on 16 vCPUs (AMD EPYC), summing to 3.1 min.", "r²SCAN relaxation, 8 runs (spin-polarised): from 8 s (8 atoms, 400 k-points, 7 steps) to 44 s (16 atoms, 240 k-points, 8 steps) on 16 vCPUs (AMD EPYC), summing to 2.9 min.", "r²SCAN single point, 4 runs (8 atoms, spin-polarised, light settings): from 25 s (512 k-points) to 48 s (400 k-points) on 4 vCPUs (AMD EPYC), summing to 2.2 min.", "r²SCAN single point with band energies (16 atoms, 480 k-points, bands at 314 k-points, spin-polarised): 41 s on 16 vCPUs (AMD EPYC).", "r²SCAN single point with density of states (16 atoms, 135 k-points, 1,080-point k-mesh for the density of states, spin-polarised): 41 s on 16 vCPUs (AMD EPYC).", "r²SCAN+SOC single point with density of states (16 atoms, 135 k-points, 1,080-point k-mesh for the density of states): 2.2 min on 16 vCPUs (AMD EPYC).", "Together these used 3.2 vCPU-hours."]}}